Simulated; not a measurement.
{"formula": "FeNiAl2", "space_group": "P4/mmm", "property": "Bader charges", "method": {"name": "r²SCAN, with Bader's analysis of the density", "program": "our DFT code", "known_error": "In our tests on over 100 crystals, our DFT code's and VASP's mean charges of an element differed by 0.01 e in the median, and by about 0.3 e at most, in perchlorates, where our DFT code's match a calculation with all the electrons."}, "notes": ["A Bader charge is not an oxidation state: in a salt it's usually smaller, and in an alloy it also counts how the atoms share the space.", "Our own script averages the atoms' charges, and gives any maximum of the density on a bond between two like atoms of a non-metal or metalloid to those atoms.", "Electrons between the atoms, as in an electride, count as an atom's unless the density has a maximum there.", "The remaining notes are on the crystal's structure and ground state.", "r²SCAN puts the magnetic metals Cr, Fe and Co too low in energy beside many of their compounds, so one that has been made can seem unstable, most of all where that element is among its competing phases.", "r²SCAN can give a metal moments that are too large, or that the real one lacks, and can choose the wrong order."], "caution": "The crystal's structure or ground state is in some doubt; see the notes after the results.", "values": {"mean_charges_e": {"Fe": -2.13, "Ni": -1.62, "Al": 1.87}, "mean_basin_volumes_Å3": {"Fe": 18.5, "Ni": 17.2, "Al": 5.7}}, "structure": {"cell": {"a": 2.873, "c": 5.7}, "sites": [["Fe", "1a", 0, 0, 0], ["Ni", "1b", 0, 0, 0.5], ["Al", "2h", 0.5, 0.5, 0.2418]], "relaxed_in": "r²SCAN", "starting_structure": "a calculated one from the Open Quantum Materials Database"}, "ground_state": {"method": "r²SCAN", "program": "our DFT code", "energy_above_hull_meV_per_atom": 51, "magnetic_order": "antiferromagnetic", "kind_of_order_is_decided_in_this_method": false}, "notes_on_the_results": {"notes": ["The remaining notes are on the crystal's structure and ground state.", "Another structure of this formula, one from OQMD in space group P4/mmm too but with its atoms arranged differently, lies 38 meV per atom below the crystal.", "The magnetic order is undecided, since the lowest states are too close to rank with confidence."]}, "run_times": {"this_property": ["Our DFT code, r²SCAN single point with Bader charges (8 atoms, 2,304 k-points, spin-polarised): 48 s on 16 vCPUs (Intel Xeon)."]}}